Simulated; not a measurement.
{"fragment": "F", "formula": "F", "covered_by": "F*, 6 in the cell, or 5.5 a nm²", "face": "Ir(211)", "about": "Part of a network of reactions for the thermal atomic layer deposition of Ir on itself. The slab was cut from the crystal at rev-vdW-DF2's lattice (a = 3.859 Å), and is 8.5 Å thick, with its lowest 50% of atoms held. It has (111) terraces three atoms wide, between (100) steps. In rev-vdW-DF2's tests of this slab with Cl, CO and an adatom, a finer k-mesh than the energies' moved an energy of adsorption by up to 0.008 eV (0.4%), a wider cell (where the site was the same) by 0.009 eV (0.5%), and more held layers by 0.02 eV (1.2%), where the percentages are of those energies' mean size.", "method": "Plane-wave PAW DFT in our DFT code. rev-vdW-DF2 made the structures and vibrations, from starts that learned potentials proposed, and r²SCAN+rVV10, optB88-vdW and RPBE are single points on those structures. optB88-vdW is close kin to rev-vdW-DF2, so their agreement shows little. RPBE has no dispersion, so it binds large fragments too weakly, to the slab and to each other. A star marks what is adsorbed. Energies are electronic, with no zero-point energy unless they say so. PET-MAD ran with D3 dispersion. The slab is Ir72, with its lowest 36 atoms held, in a cell of 1.09 nm² by 22.5 Å, with a dipole correction. Its k-mesh is 2×2 shifted for structures and 3×3 shifted for energies, which are extrapolated from a Gaussian smearing of 0.2 eV. Each energy had a search for lower electronic states. rev-vdW-DF2's also tested for a magnet, and the other methods have spin only where it found one. In a bond or a structure the slab's atoms are marked (s) and the layer's (l), and z is from the slab's highest atom under the layer alone. Atoms count as bonded within 1.22 times the sum of their covalent radii plus 0.1 Å, and hollows of different stacking aren't told apart. Wavenumbers are with the slab held still, so by the reduced mass the stretch of a bond to one of its atoms is too low, by up to about half where that atom is much the lighter. The layer is held still too, so the stretch of a heavy atom's bond to one of its light atoms can be several times too low. The layer's copies are spectators, and whatever the equation names is added to them. Every structure has that same count, which stay whole on the slab but are arranged anew, and its energy is taken against the layer alone, as its own search arranged it, which needn't be the lowest way. What is added can squeeze the spectators into the rest of a small cell, which can cost more than on a wide face at this coverage. Only a metal atom that is added, bare or in a complex, may bond to spectators, and not if one of its ligands is their like. Any other bond to one counts as another species, and so as another step. Whether such a layer would form, or last at a process's temperature, isn't tested here.", "the_layer_alone_in_rev-vdW-DF2": {"copies_by_their_bonds": {"F to 1 Ir": 6}}, "known_errors": ["Against 9 binding energies of H, O and small molecules on Ru, Rh and Ir, derived from measurements, the mean absolute error was 0.33 eV (29% of the mean size) in rev-vdW-DF2, 0.49 (43%) in r²SCAN+rVV10, 0.33 (29%) in optB88-vdW and 0.29 (25%) in RPBE. In rev-vdW-DF2, all of them were too strong. RPBE's error is mostly that of NH₃ and two alkanes, which it binds too weakly or not at all. In rev-vdW-DF2, 7 differences between them of over 0.2 eV (0.61 on average) were 25% off, and 100% had the right sign. So rev-vdW-DF2 missed our pass mark (0.2 eV and 25%, with differences under 50% off and 85% right in sign). Trends between faces are barely tested. No measured case had a halogen, a precursor or a large ligand, or was on Mo or a compound.", "That check is of clean faces. Among spectators only two values were checked, water's binding among O on Ru and CO's barrier to burning among O on Rh (with 0.44 of a layer, against the measured 0.5), and the mean absolute error was 0.18 eV (20% of the mean size) in rev-vdW-DF2, 0.33 (37%) in r²SCAN+rVV10, 0.18 (21%) in optB88-vdW and 0.27 (30%) in RPBE. These are too few for a pass.", "A lower arrangement may exist. A fragment that is no step's reactant has seldom had such a start.", "Of 161 random states and tops on covered faces, a search twice as long from another seed found one lower by over 0.1 eV for 29 (18%), by 1.12 eV at most, and only a higher one for 25. It found one for 1 of the 2 that had none.", "In 14 random cases with no spin in the narrower cells, VASP's r²SCAN+rVV10 gave the saddles' heights over their two ends within 0.008 eV of this program's on average (1.0% of their mean size), and 0.04 eV at worst."], "search": "The learned potential PET-MAD relaxed 68 starts, and then 32 changes to the lowest. Another learned potential relaxed the lowest again. DFT relaxed 5 of the proposed structures.", "reaction": "F(g) → F*", "its_energy_eV": {"covered": {"rev-vdW-DF2": -3.46, "r²SCAN+rVV10": -3.3, "optB88-vdW": -3.45, "RPBE": -2.99, "range": "0.47 eV, 14% of their mean size (0.16 eV without RPBE)", "signs": "agree"}, "clean": {"rev-vdW-DF2": -4.25, "r²SCAN+rVV10": -4.19, "optB88-vdW": -4.22, "RPBE": -3.79}}, "rise_from_the_clean_face_eV": {"rev-vdW-DF2": 0.79, "r²SCAN+rVV10": 0.89, "optB88-vdW": 0.77, "RPBE": 0.8, "range": "0.12 eV, 15% of their mean size (0.12 eV without RPBE)", "signs": "agree"}, "in_rev-vdW-DF2": {"bonded": "F to 1 Ir", "bonded_on_the_clean_face": "F to 2 Ir", "bonds_to_the_slab_Å": {"F1–Ir(s)": [1.89]}, "bader_charge_e": -0.48, "work_function_eV": {"the_layer_alone": 7.31, "with_it": 7.51}, "wavenumbers_cm-1": "60 177 580", "to_the_nearest_spectators_Å": ["F1–F(l) 2.72", "F1–F(l) 2.74", "F1–F(l) 5.26"], "structure_Å": "F1 0.00 0.00 1.82; Ir(s) -0.32 -0.39 0.00; F(l) -2.15 1.67 1.83; F(l) 1.99 -1.88 1.88; F(l) 1.15 -5.08 1.13"}, "run_times": ["a search for a fragment's layers with the learned potential PET-MAD (98 atoms): 3,313 s on 16 vCPUs (AMD EPYC).", "anneals by molecular dynamics, and relaxations with a learned potential, and not DFT (78 atoms): 125 s on one shared H100.", "relaxations with a learned potential, and not DFT, 2 runs (78 to 79 atoms): 1 s each on one shared H100.", "rev-vdW-DF2 relaxation of a slab in our DFT code, 9 runs (78 to 79 atoms): 56 to 225 s each on 16 vCPUs (AMD EPYC, Intel Xeon).", "rev-vdW-DF2 single point on a slab in our DFT code, with a search for lower electronic states, 4 runs (78 to 79 atoms): 35 to 864 s each on 16 vCPUs (AMD EPYC, Intel Xeon).", "a search for a fragment's poses with the learned potential PET-MAD (73 atoms): 86 s on 16 vCPUs (Intel Xeon).", "a search for a fragment's poses among spectators with the learned potential PET-MAD (79 atoms): 182 s on 16 vCPUs (AMD EPYC).", "r²SCAN+rVV10 single point on a slab in our DFT code, with a search for lower electronic states, 2 runs (78 to 79 atoms): 175 to 322 s each on 16 vCPUs (AMD EPYC, Intel Xeon).", "optB88-vdW single point on a slab in our DFT code, with a search for lower electronic states, 2 runs (78 to 79 atoms): 64 to 80 s each on 16 vCPUs (AMD EPYC, Intel Xeon).", "RPBE single point on a slab in our DFT code, with a search for lower electronic states, 2 runs (78 to 79 atoms): 50 to 131 s each on 16 vCPUs (Intel Xeon).", "rev-vdW-DF2 force constants of an adsorbate by finite differences in our DFT code (79 atoms): 202 s on 16 vCPUs (Intel Xeon)."]}